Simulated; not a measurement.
{"formula": "SrBe2N2", "space_group": "I4/mcm", "property": "point defect", "of": {"defect": "N vacancy"}, "method": {"name": "r²SCAN supercell at one k-point, searched from several starting structures in PBEsol, corrected for its size, and set against HSE06's band edges", "program": "VASP 6.6.1, with our DFT code for the band edges and the permittivity, and pydefect 0.10.1 for the correction", "known_error": "Seven anion vacancies' levels were 0.6 eV from measured ones on average; formation energies were 0.5 eV off for Schottky and Frenkel pairs, nearly all in halides, and a like calculation of neutral oxygen vacancies was 0.8 eV off."}, "notes": ["Charges from +3 to +1 were calculated, in a supercell of 80 atoms whose images lie 10.9 Å apart. There, at one mean-value k-point, away from Γ, VASP relaxed six defect structures with PBEsol, and then, with r²SCAN, the best at each charge that the defect held. A relaxation stops, often at its first step in the second functional, once it is predicted to gain under 4 meV more in the first or 8 meV in the second, and that gain is counted. One that runs out of steps may have up to 50 meV left. The size correction (after Kumagai and Oba) uses a static permittivity of 10.3 to 15.2 by axis.", "The remaining notes are on the crystal's structure and ground state.", "The gap in r²SCAN is typically 20 to 30% too narrow, by our tests."], "caution": "Some of these results are doubtful; see the notes after them.", "structure": {"cell": {"a": 5.598, "c": 7.564}, "sites": [["Sr", "4a", 0, 0, 0.25], ["Be", "8h", 0.127, 0.627, 0], ["N", "8h", 0.3321, 0.8321, 0]], "relaxed_in": "r²SCAN", "starting_structure": "a measured one from the Crystallography Open Database"}, "values": {"host_band_gap_eV": 3.06, "stable_charges": [3, 2, 1, 0], "further_charges_may_be_stable": true, "transition_levels": [{"charges": "+3/+2", "above_valence_band_eV": 0.51, "below_conduction_band_eV": 2.55}, {"charges": "+2/+1", "above_valence_band_eV": 1.13, "below_conduction_band_eV": 1.94}, {"charges": "+1/0", "above_valence_band_eV": 3.02, "below_conduction_band_eV": 0.04, "kind": "shallow donor"}], "formation_energy_with_fermi_level_at_valence_band_top_eV": {"+3": -2.6, "+2": -2.09, "+1": -0.96, "0": 2.07}, "formation_energy_with_fermi_level_in_mid_gap_eV": 0.58, "growth_for_these_energies": {"favours_the_defect": "most", "chemical_potentials_from_elements_at_0_K_eV": {"N": -3.0}, "in_equilibrium_with": ["elemental Sr", "solid SrBe₁₃ from the Materials Project"]}, "opposite_growth": {"chemical_potentials_from_elements_at_0_K_eV": {"N": -1.03}, "in_equilibrium_with": ["N₂ gas at 1000 K and 1 bar"], "adds_to_formation_energy_eV": 1.97}, "unpaired_electrons": {"+3": 0, "+2": 1, "+1": 0}, "capture_of_a_carrier": {"charge_before": 2, "captures": "electron", "zero_phonon_line_eV": 1.93, "relaxation_energy_eV": 0.75, "mean_phonon_energy_meV": 81, "huang_rhys_factor": 9.3, "classical_barrier_to_nonradiative_capture_eV": 0.47, "emission_peak_if_radiative_eV": 1.18, "emission_width_at_300_K_eV": 0.61}}, "ground_state": {"method": "r²SCAN", "program": "our DFT code", "energy_above_hull_meV_per_atom": 0, "magnetic_order": "none"}, "notes_on_the_results": {"notes": ["Aligned by the mean electrostatic potential, HSE06's valence-band top lies 0.67 eV below r²SCAN's, and its conduction-band bottom 0.07 eV above r²SCAN's, whose gap is 2.33 eV with the supercell's settings. Unless it is said below, a deep level stays put while those edges move, so its depth changes by that edge's shift.", "The level (+1/0) is shallow: no supercell had that charge, and a hydrogen-like model with a calculated band mass of 0.42 free-electron masses binds it by roughly 0.041 eV.", "At a charge of +3, its 3 nearest Be (at first 1.62 to 1.67 Å away) move about 0.35 Å outwards. At a charge of +2, with one unpaired electron and 64% of the atoms' spin on five N and two Be, its 3 nearest Be (at first 1.62 to 1.67 Å away) move about 0.25 Å outwards. At a charge of +1, its 3 nearest Be (at first 1.62 to 1.67 Å away) move about 0.1 Å outwards.", "At a charge of +2 the defect can capture an electron from the conduction-band bottom, which frees 1.93 eV. The atoms then move, by 1.7 amu^½ Å in mass-weighted distance, and give 0.75 eV to phonons, so the emission peaks at 1.18 eV. Of that relaxation, 0.25 eV is the correction for the cell's size, mostly for the ions' polarisation beyond it. The motion and its forces are only those within the cell. By the forces that set off that motion, the phonons' mean energy is 81 meV, and so the Huang–Rhys factor is 9.3. That makes the band 0.58 eV wide at half its height in the cold, and 0.61 eV at 300 K. The two states' parabolas cross 0.47 eV up, which is the classical barrier to capture without light. Any error in HSE06's gap passes into these energies. Stiff modes rule the phonons' mean energy, so the Huang–Rhys factor is a lower bound. In our tests in GaN, this method's emission peaks were 0.15 to 0.9 eV too low.", "No run was made at a charge of 0, so a deeper state there isn't ruled out. No run was made at a negative charge, since the search stops where PBEsol shows no level of the defect's own for more electrons, so such a state isn't ruled out. No search was made for a distortion that traps its electron on the host's atoms, and one so light is taken to stay free.", "N₂ is taken as no richer than at 1000 K and 1 bar, and all else is at 0 K. With the Fermi level less than 1.04 eV above the valence-band top its energy is below zero, so it would form until it had pushed the Fermi level back.", "The level (+3/+2) lies inside r²SCAN's own valence band, and would leave the gap if it moved with that edge to HSE06's. HSE06 often makes so wide a gap too narrow, by a few tenths of an eV or, in the widest, by over 2 eV, so levels may lie further from one edge or both than is given, and one just inside the true gap may be missed. The edges' error also passes into the formation energies of charged states, and of those with a shallow or localised carrier."]}, "run_times": {"this_property": ["Our DFT code, r²SCAN single point (10 atoms, 75 k-points): 5 s on 4 vCPUs (Intel Xeon 6975P-C).", "Our DFT code, HSE06 single point with band energies (10 atoms, 75 k-points, bands at 6 k-points): 44 s on 16 vCPUs (AMD EPYC).", "Our DFT code, r²SCAN single point with band energies (10 atoms, 6×6×6 k-mesh, bands at 4 k-points): 7 s on 4 vCPUs (Intel Xeon 6975P-C).", "Our DFT code, r²SCAN DFPT Γ-point phonons, permittivity and Born charges with their ground state (10 atoms, 5×5×5 k-mesh, further k-points of its own for the field's response): 14 s on 16 vCPUs (AMD EPYC).", "pydefect, finite-size charge corrections, 11 runs: 2 to 3 s each on 4 vCPUs, summing to 23 s.", "Its runs, timed or not, include those on the perfect crystal, and any on an element, but not those behind its hull of competing phases."]}}